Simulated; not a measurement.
{"formula": "V6SnGe", "space_group": "Pm-3", "property": "Bader charges", "method": {"name": "r²SCAN, with Bader's analysis of the density", "program": "our DFT code", "known_error": "In our tests on over 100 crystals, our DFT code's and VASP's mean charges of an element differed by 0.01 e in the median, and by about 0.3 e at most, in perchlorates, where our DFT code's match a calculation with all the electrons."}, "notes": ["A Bader charge is not an oxidation state: in a salt it's usually smaller, and in an alloy it also counts how the atoms share the space.", "Our own script averages the atoms' charges, and gives any maximum of the density on a bond between two like atoms of a non-metal or metalloid to those atoms.", "Electrons between the atoms, as in an electride, count as an atom's unless the density has a maximum there.", "The values leave out spin–orbit coupling."], "caution": "The crystal's structure or ground state is in some doubt; see the notes after the results.", "values": {"mean_charges_e": {"V": 0.44, "Sn": -1.29, "Ge": -1.33}, "mean_basin_volumes_Å3": {"V": 12.2, "Sn": 21.5, "Ge": 18.7}}, "structure": {"cell": {"a": 4.844}, "sites": [["V", "6f", 0.262, 0, 0.5], ["Sn", "1a", 0, 0, 0], ["Ge", "1b", 0.5, 0.5, 0.5]], "relaxed_in": "r²SCAN", "starting_structure": "a calculated one from the Open Quantum Materials Database"}, "ground_state": {"method": "r²SCAN", "program": "our DFT code", "energy_above_hull_meV_per_atom": 40, "magnetic_order": "ferrimagnetic"}, "notes_on_the_results": {"notes": ["The remaining notes are on the crystal's structure and ground state.", "DFT often gives a metal weak moments that the real one lacks, so this one's may not be real.", "In its magnetic order, a distortion strains the crystal by up to 0.3% and shifts atoms by up to 0.02 Å, which is averaged out in the structure that is given."]}, "run_times": {"this_property": ["Our DFT code, r²SCAN single point with Bader charges (16 atoms, 432 k-points, spin-polarised): 89 s on 16 vCPUs (AMD EPYC)."]}}